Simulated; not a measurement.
{"formula": "CaCu4As2", "space_group": "R-3m", "property": "electron–phonon coupling and superconductivity", "method": {"name": "An attempt at harmonic phonons and their coupling to the electrons by linear response in r²SCAN, without spin–orbit coupling", "program": "dft", "known_error": "In our tests, several metals that have been made had an imaginary phonon in PBEsol, and of the 48 that didn't, three had one in r²SCAN."}, "notes": ["The remaining notes are on the crystal's structure and ground state.", "A real form can lie above another if it is made at high pressure or temperature. DFT can also misrank two forms, as r²SCAN puts rutile above anatase, and hcp Co above bcc."], "structure": {"cell": {"a": 4.119, "c": 22.651}, "sites": [["Ca", "3a", 0, 0, 0], ["Cu", "6c", 0, 0, 0.1449], ["Cu", "6c", 0, 0, 0.4386], ["As", "6c", 0, 0, 0.2523]], "relaxed_in": "r²SCAN", "starting_structure": "a calculated one from the Materials Project"}, "values": {"electron_phonon_coupling_lambda": null, "superconducting_temperature_K": null}, "ground_state": {"method": "r²SCAN", "program": "dft", "energy_above_hull_meV_per_atom": 15, "magnetic_order": "none"}, "notes_on_the_results": {"notes": ["No value is given. In r²SCAN it has an imaginary harmonic phonon, of 5.2i meV at q = (0, 0.5, 1) in the reciprocal axes of the cell that is given. The crystal may distort, or be held by its atoms' own motion, or the functional may be wrong. In that phonon, Cu has 87% of the atoms' mean square displacement and As 13%. That displacement is 100% in the plane of a and b. Of the mean square motion between Cu and its nearest neighbours (Cu and As), 2% is along the bonds and the rest across them.", "The remaining notes are on the crystal's structure and ground state.", "The crystal lies 15 meV per atom above another structure of this formula, one built by analogy with a form of CaCu₄P₂, in space group P4_2/mnm."]}, "run_times": {"this_property": ["r²SCAN single point, 2 runs (7 atoms): 3 s (100 k-points) and 13 s (864 k-points) on 4 vCPUs.", "r²SCAN relaxation (7 atoms, 392 k-points, 3 steps): 8 s on 4 vCPUs (AMD EPYC 9R45).", "r²SCAN DFPT electron–phonon coupling with its ground state, Boltzmann resistivity and Eliashberg equations, stopped early after an imaginary phonon (7 atoms, 432 k-points, 16-point q-mesh): 58 s on 60 vCPUs (AMD EPYC).", "Together these used 60 vCPU-minutes."]}}